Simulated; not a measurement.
{"formula": "Rb2HgPdCl6", "space_group": "I4/mmm", "property": "electric field gradients and quadrupole couplings", "method": {"name": "r²SCAN+rVV10", "program": "dft", "known_error": "These runs use's own PAW data, which differ from the ground state's."}, "notes": ["The gradients are for atoms at rest. Vzz is the tensor's principal value of largest size. A coupling is the size of eQVzz/h, for the isotope's tabulated quadrupole moment Q (Stone, IAEA, INDC(NDS)-0833, 2021). A site's number counts its element's sites in the structure's order.", "Spin–orbit coupling is left out, which can move the gradients at and beside Hg. In our tests it moved some heavy elements' by next to nothing, and Bi's in Bi₂Se₃ by over half.", "We haven't compared a gradient at Hg with measurement, so the known error doesn't cover it."], "caution": "The crystal's structure or ground state is in some doubt; see the notes after the results.", "structure": {"cell": {"a": 7.3, "c": 10.451}, "sites": [["Rb", "4d", 0, 0.5, 0.25], ["Hg", "2a", 0, 0, 0], ["Pd", "2b", 0, 0, 0.5], ["Cl", "4e", 0, 0, 0.2266], ["Cl", "8h", 0.2752, 0.2752, 0]], "relaxed_in": "r²SCAN+rVV10", "starting_structure": "a calculated one, made by putting other elements into a structure from the Materials Project or the Crystallography Open Database and relaxing it with the learned potential PET-OMat"}, "values": {"sites": {"Rb": {"Vzz_1e21_V_per_m2": -0.23, "asymmetry": 0.0, "isotope": "87Rb", "quadrupole_coupling_size_MHz": 0.743, "highest_NQR_line_MHz": 0.371}, "Hg": {"Vzz_1e21_V_per_m2": -44.4, "asymmetry": 0.0, "Vzz_axis": "along c (towards a neighbouring Cl)", "isotope": "201Hg", "quadrupole_coupling_size_MHz": 416, "highest_NQR_line_MHz": 208}, "Pd": {"Vzz_1e21_V_per_m2": null}, "Cl1": {"Vzz_1e21_V_per_m2": 21.9, "asymmetry": 0.0, "isotope": "35Cl", "quadrupole_coupling_size_MHz": 43.2, "highest_NQR_line_MHz": 21.6}, "Cl2": {"Vzz_1e21_V_per_m2": 19.6, "asymmetry": 0.06, "isotope": "35Cl", "quadrupole_coupling_size_MHz": 38.7, "highest_NQR_line_MHz": 19.4}}}, "ground_state": {"method": "r²SCAN+rVV10", "program": "dft", "energy_above_hull_meV_per_atom": 21, "magnetic_order": "none"}, "notes_on_the_results": {"notes": ["In 10²¹ V/m², Vzz comes out as −19.4 (asymmetry 0.00) at Pd. That isn't given as a value, since it's what is left of large parts that cancel, on which our codes have disagreed.", "The remaining notes are on the crystal's structure and ground state.", "In our tests on compounds of Rh, Ir, Pd, Pt or Au with oxygen or a halogen, so narrow a gap in r²SCAN+rVV10 was typically 45 to 65% narrower than HSE06's, which may itself be too wide."]}, "run_times": {"this_property": ["r²SCAN+rVV10 single point with electric field gradients (10 atoms, 5×5×5 k-mesh): 8 s on 4 vCPUs (Intel Xeon)."]}}